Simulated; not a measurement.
{"formula": "LaCuON", "space_group": "P4/nmm", "property": "Bader charges", "method": {"name": "r²SCAN, with Bader's analysis of the density", "program": "our DFT code", "known_error": "In our tests on over 100 crystals, our DFT code's and VASP's mean charges of an element differed by 0.01 e in the median, and by about 0.3 e at most, in perchlorates, where our DFT code's match a calculation with all the electrons."}, "notes": ["A Bader charge is not an oxidation state: in a salt it's usually smaller, and in an alloy it also counts how the atoms share the space.", "Our own script averages the atoms' charges, and gives any maximum of the density on a bond between two like atoms of a non-metal or metalloid to those atoms.", "Electrons between the atoms, as in an electride, count as an atom's unless the density has a maximum there.", "The remaining notes are on the crystal's structure and ground state.", "r²SCAN can give a metal moments that are too large, or that the real one lacks, and can choose the wrong order."], "caution": "The crystal's structure or ground state is in some doubt; see the notes after the results.", "structure": {"origin_choice": 2, "cell": {"a": 3.901, "c": 7.567}, "sites": [["La", "2c", 0.25, 0.25, 0.3293], ["Cu", "2a", 0.75, 0.25, 0], ["O", "2b", 0.75, 0.25, 0.5], ["N", "2c", 0.25, 0.25, 0.9105]], "relaxed_in": "r²SCAN", "starting_structure": "a calculated one from the Open Quantum Materials Database"}, "values": {"mean_charges_e": {"La": 2.01, "Cu": 0.68, "O": -1.33, "N": -1.36}, "mean_basin_volumes_Å3": {"La": 19.0, "Cu": 11.0, "O": 13.1, "N": 14.6}}, "ground_state": {"method": "r²SCAN", "program": "our DFT code", "energy_above_hull_meV_per_atom": 382, "magnetic_order": "ferromagnetic", "kind_of_order_is_decided_in_this_method": false}, "notes_on_the_results": {"notes": ["The remaining notes are on the crystal's structure and ground state.", "Started from a learned potential's guess instead, DFT relaxes the crystal into another form, with space group P4/nmm and 15.37 Å³ per atom, which is 42 meV per atom lower, and which the energy above the hull doesn't count.", "The magnetic order is undecided, since the lowest states are too close to rank with confidence."]}, "run_times": {"this_property": ["Our DFT code, r²SCAN single point with Bader charges (8 atoms, 784 k-points, spin-polarised): 64 s on 4 vCPUs (AMD EPYC)."]}}